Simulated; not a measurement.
{"formula": "La2Ir4CuSi3", "space_group": "P-4m2", "property": "orbital make-up of the electronic states", "method": {"name": "r²SCAN, with Löwdin's projections of the states", "program": "our DFT code", "known_error": "In our tests on 61 crystals, our DFT code and VASP agreed within 0.05 eV on a centre and 1 point on a share nine times in ten, but another choice of orbitals often changes a share by 10 to 60% of itself, and typically moves a centre by 0.1 eV, or by 0.3 for an early metal's d and 0.7 for a metal's p."}, "notes": ["Our DFT code projects the states on free atoms' orbitals, made orthogonal by Löwdin's method, and our own script averages over energy, so counts and shares are approximate.", "A shell's centre is the mean energy of the middle 80% of its filled states, over all its element's atoms, and its marks are the means around their 10% and 90% points. Its count includes its share of the bonds, so a formally empty shell has one too.", "Energies are from the Fermi level, and states are counted down to −12 eV, or −17 for La 5d and Si 3p. A shell may have gaps between its marks, so its centre is a mean and needn't be a level. Weight in a distant band can pull a mark far out, and the centre too.", "Densities of states are of both spins, and are converged to about 5%, except beside narrow peaks and in dips. Those at the Fermi level are averaged over about 0.1 eV, so beside a steep edge they take in its tail.", "The rest of the states lies in shells that aren't named, such as most elements' outer s, or in no orbital, as between the atoms. Most metals' empty p shells aren't projected on, so their neighbours' counts and shares take in part of that weight.", "The d shell of La is wide enough to take in part of the neighbours' states, so its weight in the filled states and at the Fermi level can be too high.", "The f shell of La is empty in the free atom, so its count is mixed in from other states, and its weight in the filled states and at the Fermi level depends much on the projection.", "These states are calculated without spin–orbit coupling, which would split Ir 5d."], "structure": {"cell": {"a": 4.17, "c": 10.109}, "sites": [["La", "2g", 0, 0.5, 0.2572], ["Ir", "1a", 0, 0, 0], ["Ir", "1b", 0.5, 0.5, 0], ["Ir", "2g", 0, 0.5, 0.6347], ["Cu", "1c", 0.5, 0.5, 0.5], ["Si", "1d", 0, 0, 0.5], ["Si", "2g", 0, 0.5, 0.8754]], "relaxed_in": "r²SCAN", "starting_structure": "a calculated one from the Alexandria database"}, "values": {"filled_shells": {"La 5d": {"electrons_per_atom": 2.2, "centre_eV": -3.17, "lower_mark_eV": -7.8, "upper_mark_eV": -0.5}, "La 4f": {"electrons_per_atom": 0.2, "centre_eV": -2.26, "lower_mark_eV": -5.1, "upper_mark_eV": -0.3}, "Ir 5d": {"electrons_per_atom": 8.1, "centre_eV": -3.22, "lower_mark_eV": -5.5, "upper_mark_eV": -1.4}, "Cu 3d": {"electrons_per_atom": 9.7, "centre_eV": -3.06, "lower_mark_eV": -4.3, "upper_mark_eV": -1.4}, "Si 3p": {"electrons_per_atom": 2.8, "centre_eV": -4.2, "lower_mark_eV": -6.9, "upper_mark_eV": -1.0}}, "states_at_the_fermi_level_per_eV_per_atom": 0.53, "mean_states_per_eV_per_atom_in_ranges_from_the_fermi_level": {"−1.5 to 0 eV": 0.54, "−0.3 to 0 eV": 0.42, "0 to 0.3 eV": 0.63, "0 to 1.5 eV": 0.53}, "shares_at_the_fermi_level_percent": {"Ir 5d": 30, "La 5d": 26, "Si 3p": 24, "Cu 3d": 4, "La 4f": 3, "the rest": 14}, "states_at_the_fermi_level_per_eV_per_atom_of_its_element": {"La 5d": 0.68, "La 4f": 0.092, "Ir 5d": 0.39, "Cu 3d": 0.19, "Si 3p": 0.42}}, "ground_state": {"method": "r²SCAN", "program": "our DFT code", "energy_above_hull_meV_per_atom": 41, "magnetic_order": "none"}, "notes_on_the_results": {"notes": ["Within 1.5 eV of the Fermi level the density of states, per eV and atom and averaged over about 0.1 eV, is highest (0.91) at the lower end of that range. Within 1.5 eV of the Fermi level it is lowest (0.28) at +0.55 eV."]}, "run_times": {"this_property": ["Our DFT code, r²SCAN single point with density of states (10 atoms, 324 k-points, 1,792-point k-mesh for the density of states): 30 s on 16 vCPUs (AMD EPYC)."]}}